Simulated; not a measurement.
{"formula": "La3RhGe", "space_group": "Pnma", "property": "relaxed structure and formation energy", "method": {"name": "r²SCAN", "program": "dft", "known_error": "On alloys and other crystals with few anions or none in our tests, it missed measured formation enthalpies by 0.05 eV per atom and volumes by 1.5% on average. Its competing phases and elements may have used any of our builds. Put on one zero, their energies agreed within 0.13 meV per atom in nine of ten, but about one magnetic run in fifty ended in another state."}, "notes": ["A learned potential took the relaxation's first steps, and DFT finished it. No distortion of lower symmetry was looked for, except any that an order of spins or orbitals brings, so the crystal may be unstable against one.", "The hull is built from a list of measured and predicted phases of these elements, in the same method. Most of those were relaxed by a learned potential and then loosely by DFT, which in a few left the potential's cell as it was.", "In our tests the cohesive energies of 22 transition metals missed by 0.4 eV per atom on average, and a compound carries its elements' errors in proportion.", "The states at the Fermi level are averaged over about 0.1 eV.", "A label such as La1 counts that element's sites, in the structure's order.", "The formation energy is relative to double hcp La, fcc Rh and diamond Ge.", "Our list of phases has no other structure of this formula, so none was compared."], "caution": "Some of these results are doubtful; see the notes after them.", "values": {"formation_energy_eV_per_atom": -0.743, "energy_above_hull_meV_per_atom": 77, "cohesive_energy_eV_per_atom": 4.97, "band_gap_eV": 0.0, "states_at_fermi_level_per_eV_per_atom": 0.84, "unenhanced_sommerfeld_coefficient_mJ_per_K2_per_mol_of_atoms": 1.99, "density_g_per_cm3": 6.77, "volume_Å3_per_atom": 29.05, "magnetic_order": "ferromagnetic", "kind_of_order_is_decided_in_this_method": false, "net_moment_μB_per_formula_unit": 0.79, "dimensions_of_bonding": 3, "is_polar": false, "nearest_neighbours_Å": {"La–Rh": 2.85, "La–Ge": 3.15}, "neighbours": {"La1": "2 Rh at 2.94 Å, 3 Ge (2 at 3.15 and 1 at 3.26 Å) and 7 La at 3.92 to 4.12 Å", "La2": "2 Rh at 2.87 and 3.51 Å, 3 Ge (2 at 3.18 and 1 at 3.48 Å) and 7 La at 3.39 to 3.93 Å", "La3": "3 Rh (1 at 2.85 and 2 at 3.01 Å), 2 Ge at 3.28 Å and 5 La (1 at 3.39, 2 at 3.70 and 2 at 3.74 Å)", "Rh": "7 La (6 at 2.85 to 3.01 and 1 at 3.51 Å)", "Ge": "8 La at 3.15 to 3.48 Å"}, "lowest_mixture_of_other_formulas": [{"formula": "La5RhGe2", "space_group": "Pnma", "share_of_atoms": 0.8, "formation_energy_eV_per_atom": -0.822, "structure_is_by_analogy": true}, {"formula": "LaRh", "space_group": "P6_3/mmc", "share_of_atoms": 0.2, "formation_energy_eV_per_atom": -0.812, "structure_is_from": "Alexandria"}], "energy_above_that_mixture_meV_per_atom": 77}, "structure": {"cell": {"a": 12.15, "b": 4.315, "c": 11.083}, "sites": [["La", "4c", 0.0494, 0.25, 0.1487], ["La", "4c", 0.2156, 0.25, 0.7933], ["La", "4c", 0.3818, 0.25, 0.0394], ["Rh", "4c", 0.0035, 0.25, 0.6801], ["Ge", "4c", 0.3179, 0.25, 0.5004]], "relaxed_in": "r²SCAN", "before_relaxation": {"source": "a calculated one from the Alexandria database", "space_group": "Pnma", "cell": {"a": 12.241, "b": 4.307, "c": 11.012}, "sites": [["La", "4c", 0.045, 0.25, 0.1461], ["La", "4c", 0.2199, 0.25, 0.7972], ["La", "4c", 0.3838, 0.25, 0.0427], ["Rh", "4c", 0.0041, 0.25, 0.6828], ["Ge", "4c", 0.3142, 0.25, 0.5044]]}}, "notes_on_the_results": {"notes": ["The magnetic order is undecided, since a rougher run with opposed spins, which are slight within the atomic spheres, ended near or below parallel spins and wasn't followed up. DFT often gives a metal weak moments that the real one lacks, so this one's may not be real."]}, "run_times": {"relaxation_and_ground_state": ["The learned potential PET-MAD, first guess at the structure, which DFT may not use (20 atoms): 10 s on 4 vCPUs (Intel Xeon).", "r²SCAN single point, 2 runs (20 atoms): 37 s (20 k-points, spin-polarised) and 44 s (72 k-points, light settings) on 4 vCPUs (Intel Xeon).", "r²SCAN single point, 11 runs (20 atoms): from 17 s to 82 s (both of those: 72 k-points, spin-polarised, light settings) on 16 vCPUs (Intel Xeon), summing to 7.9 min.", "r²SCAN relaxation, 2 runs (20 atoms, 84 k-points, 6 steps): 46 s and 1.8 min (spin-polarised) on 16 vCPUs (Intel Xeon).", "r²SCAN single point with band energies (20 atoms, 162 k-points, bands at 94 k-points, spin-polarised): 3.9 min on 16 vCPUs (Intel Xeon).", "Together these used 3.9 vCPU-hours."]}}